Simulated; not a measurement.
{"formula": "Ca2Zn7", "space_group": "R-3m", "property": "plasma frequency and Fermi velocity", "method": {"name": "r²SCAN", "program": "The DFT code and BoltzTraP2 26.3.1", "known_error": "In our tests on 28 metals, its plasma frequencies missed the measured ones by 13% in the median and were mostly too high, most of all in the magnets Fe and FeSn, at 1.7 and 2.6 times the measured."}, "notes": ["BoltzTraP2 interpolated the bands from 4288 irreducible k-points. The sums over the Fermi surface are at 300 K, without spin–orbit coupling. The plasma frequency is Drude's, unscreened. All electrons are taken to have one mean free path λ, which isn't calculated. Correlations that make electrons heavier are left out."], "values": {"plasma_frequency_eV": 4.72, "rms_fermi_velocity_1e5_m_per_s": 7.14, "resistivity_times_mean_free_path_1e-16_ohm_m2": 16.6, "lowest_plasma_frequency_eV": 3.69, "highest_plasma_frequency_eV": 5.16, "resistivity_times_mean_free_path_along_best_axis_1e-16_ohm_m2": 14.2, "resistivity_times_mean_free_path_along_worst_axis_1e-16_ohm_m2": 25.2}, "structure": {"cell": {"a": 5.4, "c": 38.175}, "sites": [["Ca", "6c", 0, 0, 0.3491], ["Ca", "6c", 0, 0, 0.4468], ["Zn", "3a", 0, 0, 0], ["Zn", "6c", 0, 0, 0.112], ["Zn", "6c", 0, 0, 0.2208], ["Zn", "9d", 0.5, 0, 0.5], ["Zn", "18h", 0.1653, 0.8347, 0.724]], "relaxed_in": "r²SCAN", "starting_structure": "a calculated one from the Alexandria database"}, "ground_state": {"method": "r²SCAN", "program": "dft", "energy_above_hull_meV_per_atom": 6, "magnetic_order": "none"}, "notes_on_the_results": {"notes": ["The plasma frequency is 5.16 eV in the ab plane and 3.69 along c, with a root mean square of 4.72. On their own k-mesh, these sums have 0.30 states per eV and atom at the Fermi level.", "The resistivity times λ is 14.2 × 10⁻¹⁶ Ω m² in the ab plane and 25.2 along c, with a harmonic mean of 16.6."]}, "run_times": {"this_property": ["r²SCAN single point with band energies, 13 runs (18 atoms, 169 k-points): from 9 s (bands at 42 k-points) to 1.9 min (bands at 1,430 k-points) on 16 vCPUs, summing to 13 min.", "BoltzTraP2, band interpolation and Boltzmann transport, 5 runs (18 atoms, 10 bands): from 5 s (42 irreducible k-points) to 16 s (1,344 irreducible k-points) on 4 vCPUs (AMD EPYC), summing to 48 s.", "BoltzTraP2, band interpolation and Boltzmann transport (18 atoms, 10 bands, 4,288 irreducible k-points): 74 s on 32 vCPUs (Intel Xeon).", "Together these used 4.1 vCPU-hours."]}}